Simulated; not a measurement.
{"material": "amorphous SiO₂/largely crystalline HfO₂ with an oxide layer of 50% Eu and 50% La", "family": "dipole layers between amorphous silica and largely crystalline hafnia", "design": {"dopant": "La", "codopant": "Eu", "share": 50}, "added_cations_1e14_per_cm2": {"Eu": 3.63, "La": 3.63}, "method": "Learned potentials made this structure. NEP89 quenched the two films, and PET-MAD relaxed them, and then, with every mass set to 25 u, melted the middle of the stack at 5000 K, held it at 3200 K for 4.5 ps, cooled it to 1400 K in 9 ps and then to 100 K, and relaxed it. r²SCAN in VASP at 420 eV (PAW, Γ point, dipole correction) then relaxed it for up to 12 steps, towards 0.12 eV/Å. Atoms tagged 0 stayed where the potentials put them, and those tagged 2 moved as one body. A threshold shift is the vacuum step of a blank, which is the same stack with a layer of HfO₂, less this stack's. The learned potential is poor for open 4f shells, so it melted Y in place of Eu, and only the DFT relaxation tells the two apart. There Eu is trivalent, with its 4f electrons held in the core, so their levels are left out of the gap. Our DFT code has no PAW file of Eu, Gd or Yb with 4f in the core, so VASP calculated these cells. The undoped ones are our DFT code's.", "check_against_measurements": "This method missed its check: for six elements, differences between mean shifts were 0.32 V off, where 0.25 was allowed and predicting no change gives 0.44. That supports a large change's direction, and not its size. The other quantities are unchecked. No measured shift was compared for Eu.", "limits": "There is no silicon channel, gate metal or fixed charge, and the layer was put at the interface by hand. The potentials have no explicit long-range electrostatics. PET-MAD's energies favour large dipoles more than r²SCAN's do, so it probably exaggerates differences between layers. The slab's free faces can set its gap. The melt's height is fixed by an assumed volume for each oxide, which the added thickness mostly repeats.", "note": "This is one small glass. Its step scatters from glass to glass by 0.6 to 1.2 V, depending on the layer, so only the mean of many is a prediction. A state's shares are of its weight inside VASP's PAW spheres, and another division would give other shares.", "zero_of_the_shifts": "The blank only adds HfO₂ to HfO₂, which should shift nothing, yet its vacuum step lies 0.26 ± 0.05 V from that of the stack with no layer, for an unknown cause. So the zero of these shifts is unsure by about that much, and those from the blank were mostly more negative than the measured ones.", "threshold_shift_of_all_cells_V": {"mean": -0.536, "standard_error": 0.068, "cells": 127, "mean_from_the_stack_with_no_layer": -0.275}, "r2SCAN": {"vacuum_step_hafnia_less_silica_eV": -1.466, "slab_gap_eV": 4.236, "highest_filled_state_shares": {"O": 0.97, "Si": 0.01, "Hf": 0.0, "Eu": 0.01, "La": 0.01}, "lowest_empty_state_shares": {"O": 0.15, "Si": 0.0, "Hf": 0.58, "Eu": 0.12, "La": 0.15}, "threshold_shift_V": 0.67, "largest_force_left_eV_per_angstrom": 0.424, "dopants": {"Eu": {"effective_coordination_number": 5.73, "oxygen_bond_angstrom": 2.363, "share_of_its_oxygens_on_Si": 0.5, "share_of_its_oxygens_on_Hf": 0.5}, "La": {"effective_coordination_number": 4.81, "oxygen_bond_angstrom": 2.368, "share_of_its_oxygens_on_Si": 0.53, "share_of_its_oxygens_on_Hf": 0.42}}, "Si_O_Si_bridges": 41, "oxygens_on_one_Si": 15, "O_O_bonds": 0}, "structure_from_the_learned_potentials": {"cell_angstrom": [10.5, 10.5, 29.0], "elements": "O Si O O Si O O O Si O O O Si Si O O Si O O Si Si Si O O O O O O O Si Si O O Si O Si Si O Si O O O O O O O Si O O Si O Si O Si O Si O O O Si O O O Si O O Si Si O O O O O O Hf O O Hf O Hf O Hf O O Hf O O O O O O Hf O O Hf Hf O O Hf O Hf O O O O O O Hf Hf Hf O Hf O Hf Hf O Hf O O O O Hf O O O Hf Hf O O Hf O O O Hf O O Hf O O O Hf O O O O Eu Eu O O O O La La O O La Eu O O O La O O Eu", "tags": "11101001111001111000000001101101110011010000100011111010011010010000101122212222121121212211212111112211211111222112112211221221122212111222122111111111111111111111", "positions_angstrom": [[3.615, 0.734, 16.212], [8.672, 7.706, 11.868], [5.196, 5.347, 9.314], [5.727, 4.44, 7.252], [1.129, 8.535, 11.609], [9.86, 3.636, 5.852], [4.069, 10.345, 7.59], [6.869, 6.762, 8.626], [8.977, 2.831, 15.573], [6.976, 3.83, 9.653], [5.514, 0.038, 12.187], [3.89, 1.062, 5.248], [5.192, 7.603, 6.036], [5.803, 1.338, 11.235], [0.561, 5.2, 10.041], [2.954, 6.097, 9.334], [1.376, 6.408, 9.309], [2.062, 2.992, 5.6], [9.553, 6.292, 6.01], [6.739, 4.906, 8.409], [4.602, 10.347, 6.045], [10.162, 10.208, 6.478], [0.714, 2.523, 7.788], [4.682, 3.587, 5.164], [3.867, 2.398, 7.506], [10.059, 8.589, 12.209], [2.552, 1.974, 11.94], [0.279, 1.008, 5.68], [8.859, 2.183, 8.991], [7.866, 8.013, 8.915], [3.622, 2.554, 5.887], [2.155, 7.858, 12.663], [5.113, 2.591, 12.017], [8.776, 7.638, 16.301], [6.201, 0.14, 6.213], [4.479, 6.776, 8.88], [0.746, 4.049, 14.014], [0.507, 1.522, 10.254], [4.22, 1.172, 8.532], [2.919, 1.044, 9.505], [7.399, 4.626, 5.276], [4.439, 8.884, 5.338], [8.222, 4.952, 7.723], [5.248, 6.187, 5.241], [5.432, 1.281, 9.604], [1.017, 6.368, 7.717], [5.783, 4.693, 5.659], [9.318, 7.638, 8.345], [7.472, 3.351, 16.062], [10.122, 4.903, 11.332], [1.707, 10.029, 11.378], [1.961, 1.028, 10.801], [8.82, 1.471, 14.757], [8.778, 4.847, 6.176], [8.794, 8.806, 15.256], [7.301, 9.563, 6.715], [8.658, 9.953, 5.937], [9.751, 3.928, 14.643], [4.618, 6.029, 12.62], [10.303, 7.266, 7.101], [7.422, 1.67, 11.186], [10.142, 0.188, 8.032], [4.367, 7.405, 7.406], [8.092, 2.832, 10.241], [7.586, 9.566, 8.318], [0.325, 8.695, 6.447], [10.347, 1.604, 8.799], [0.586, 2.57, 6.172], [9.13, 3.663, 11.147], [6.732, 8.081, 6.313], [8.083, 8.267, 10.475], [1.073, 7.757, 10.166], [8.806, 9.464, 21.822], [5.307, 6.741, 22.021], [1.808, 8.215, 23.407], [5.515, 5.366, 18.08], [3.549, 1.819, 23.831], [0.054, 0.378, 22.301], [5.3, 4.211, 21.824], [0.054, 5.627, 22.308], [8.845, 5.517, 18.368], [5.309, 8.214, 23.411], [7.423, 7.999, 12.848], [7.208, 2.936, 19.306], [7.055, 0.377, 22.308], [3.627, 5.339, 20.013], [7.053, 1.816, 23.836], [7.04, 0.063, 20.201], [0.057, 9.51, 23.774], [1.805, 6.74, 22.019], [4.518, 3.526, 14.858], [8.786, 4.097, 19.775], [1.803, 1.491, 22.015], [1.753, 0.085, 18.227], [8.801, 2.963, 23.412], [1.826, 9.185, 19.678], [3.551, 0.106, 20.136], [8.834, 0.363, 18.202], [8.73, 9.447, 19.662], [4.214, 8.673, 14.655], [1.801, 2.963, 23.408], [7.06, 9.51, 23.784], [1.804, 5.285, 18.18], [0.028, 0.119, 20.164], [3.556, 7.071, 23.831], [5.232, 8.05, 17.86], [5.264, 0.123, 18.194], [3.539, 1.328, 18.436], [0.12, 1.355, 18.407], [5.33, 3.916, 19.603], [0.053, 1.816, 23.832], [3.555, 5.628, 22.306], [8.806, 6.741, 22.02], [4.844, 9.667, 16.261], [1.832, 3.948, 19.743], [8.804, 1.494, 22.019], [3.629, 6.662, 18.347], [3.606, 8.088, 19.88], [3.559, 9.513, 23.782], [0.058, 7.068, 23.835], [4.953, 2.784, 17.85], [0.186, 6.614, 18.398], [5.312, 9.461, 21.826], [5.305, 1.49, 22.022], [7.015, 5.353, 20.182], [8.808, 8.214, 23.409], [7.054, 5.626, 22.309], [0.153, 5.36, 20.177], [10.44, 2.856, 19.748], [3.554, 0.377, 22.305], [7.044, 4.259, 23.785], [1.811, 9.462, 21.821], [7.434, 6.625, 16.297], [5.301, 2.965, 23.41], [0.029, 8.125, 19.714], [1.954, 7.82, 17.966], [5.346, 9.283, 19.734], [8.795, 4.213, 21.827], [7.058, 7.067, 23.836], [1.801, 4.212, 21.825], [7.1, 6.667, 18.477], [0.046, 4.259, 23.782], [3.55, 4.262, 23.782], [6.42, 0.118, 15.709], [4.671, 7.845, 10.099], [6.98, 1.535, 17.524], [4.873, 8.11, 12.231], [3.592, 2.798, 19.971], [1.891, 2.594, 18.113], [3.717, 6.098, 16.32], [8.606, 8.12, 17.918], [2.698, 3.888, 16.263], [7.816, 10.231, 13.826], [0.707, 4.462, 12.453], [9.219, 6.174, 11.766], [4.026, 4.563, 11.228], [5.895, 4.92, 15.807], [1.498, 5.282, 14.767], [9.778, 2.562, 16.979], [7.032, 8.077, 19.885], [2.15, 7.418, 14.988], [1.718, 2.794, 14.386], [10.257, 6.926, 16.398], [3.746, 1.818, 13.743]]}, "structure_after_r2SCAN": {"cell_angstrom": [10.5, 10.5, 29.0], "elements": "O Si O O Si O O O Si O O O Si Si O O Si O O Si Si Si O O O O O O O Si Si O O Si O Si Si O Si O O O O O O O Si O O Si O Si O Si O Si O O O Si O O O Si O O Si Si O O O O O O Hf O O Hf O Hf O Hf O O Hf O O O O O O Hf O O Hf Hf O O Hf O Hf O O O O O O Hf Hf Hf O Hf O Hf Hf O Hf O O O O Hf O O O Hf Hf O O Hf O O O Hf O O Hf O O O Hf O O O O Eu Eu O O O O La La O O La Eu O O O La O O Eu", "tags": "11101001111001111000000001101101110011010000100011111010011010010000101122212222121121212211212111112211211111222112112211221221122212111222122111111111111111111111", "positions_angstrom": [[4.035, 1.059, 15.73], [8.772, 7.915, 11.834], [5.188, 5.342, 9.332], [5.727, 4.44, 7.252], [1.185, 8.639, 11.401], [9.86, 3.636, 5.852], [4.069, 10.345, 7.59], [6.85, 6.738, 8.557], [9.172, 3.531, 15.536], [7.032, 3.906, 9.674], [5.551, 0.379, 12.087], [3.89, 1.062, 5.248], [5.192, 7.603, 6.036], [5.893, 1.549, 10.999], [0.449, 5.474, 10.053], [2.962, 6.145, 9.382], [1.406, 6.523, 9.276], [2.062, 2.992, 5.6], [9.553, 6.292, 6.01], [6.739, 4.906, 8.409], [4.602, 10.347, 6.045], [10.162, 10.208, 6.478], [0.714, 2.523, 7.788], [4.682, 3.587, 5.164], [3.867, 2.398, 7.506], [10.089, 8.893, 11.843], [2.508, 2.091, 11.935], [0.279, 1.008, 5.68], [8.916, 2.28, 9.019], [7.837, 7.981, 8.868], [3.622, 2.554, 5.887], [1.954, 7.705, 12.444], [5.104, 2.845, 11.553], [9.27, 8.044, 15.784], [6.201, 0.14, 6.213], [4.479, 6.776, 8.88], [1.088, 4.292, 13.92], [0.522, 1.472, 10.251], [4.22, 1.172, 8.532], [3.002, 1.071, 9.565], [7.399, 4.626, 5.276], [4.439, 8.884, 5.338], [8.222, 4.952, 7.723], [5.248, 6.187, 5.241], [5.583, 1.258, 9.411], [1.017, 6.368, 7.717], [5.783, 4.693, 5.659], [9.318, 7.638, 8.345], [7.661, 4.07, 15.685], [10.171, 5.103, 11.404], [1.887, 10.094, 11.437], [2.006, 1.094, 10.819], [9.025, 2.004, 14.985], [8.778, 4.847, 6.176], [9.484, 9.278, 14.818], [7.301, 9.563, 6.715], [8.658, 9.953, 5.937], [10.133, 4.441, 14.637], [5.436, 6.369, 12.753], [10.303, 7.266, 7.101], [7.527, 1.817, 11.183], [10.142, 0.188, 8.032], [4.367, 7.405, 7.406], [8.199, 2.996, 10.251], [7.586, 9.566, 8.318], [0.325, 8.695, 6.447], [10.347, 1.604, 8.799], [0.586, 2.57, 6.172], [9.156, 3.871, 11.197], [6.732, 8.081, 6.313], [7.91, 8.139, 10.476], [1.168, 8.002, 9.907], [9.241, 9.752, 21.201], [5.742, 7.029, 21.4], [2.242, 8.504, 22.786], [5.856, 5.782, 17.618], [3.983, 2.108, 23.21], [0.488, 0.667, 21.68], [5.735, 4.5, 21.204], [0.488, 5.916, 21.687], [9.277, 5.886, 17.794], [5.744, 8.503, 22.791], [7.67, 8.48, 12.869], [7.531, 3.24, 18.833], [7.489, 0.665, 21.687], [4.018, 5.661, 19.477], [7.487, 2.105, 23.215], [7.474, 0.356, 19.579], [0.492, 9.799, 23.153], [2.239, 7.029, 21.398], [4.821, 3.906, 14.09], [9.21, 4.33, 19.077], [2.238, 1.78, 21.394], [2.149, 0.423, 17.684], [9.236, 3.252, 22.791], [2.259, 9.493, 19.086], [3.972, 0.405, 19.555], [9.316, 0.67, 17.631], [9.156, 9.741, 19.069], [4.439, 9.088, 14.172], [2.236, 3.251, 22.787], [7.495, 9.799, 23.163], [2.267, 5.633, 17.619], [0.458, 0.426, 19.579], [3.991, 7.359, 23.21], [5.634, 8.422, 17.26], [5.645, 0.459, 17.631], [3.921, 1.645, 17.912], [0.52, 1.694, 17.968], [5.74, 4.252, 19.032], [0.488, 2.104, 23.211], [3.989, 5.916, 21.685], [9.24, 7.03, 21.399], [5.237, 9.937, 15.772], [2.237, 4.26, 19.169], [9.238, 1.782, 21.398], [4.066, 6.98, 17.824], [4.049, 8.409, 19.295], [3.994, 9.802, 23.162], [0.493, 7.357, 23.214], [5.291, 3.116, 17.313], [0.612, 6.928, 17.874], [5.747, 9.75, 21.205], [5.739, 1.778, 21.401], [7.488, 5.652, 19.569], [9.242, 8.503, 22.788], [7.488, 5.915, 21.688], [0.569, 5.653, 19.556], [10.924, 3.127, 19.362], [3.988, 0.666, 21.684], [7.479, 4.548, 23.165], [2.245, 9.75, 21.2], [7.884, 7.138, 15.708], [5.736, 3.253, 22.79], [0.475, 8.437, 19.179], [2.368, 8.153, 17.408], [5.787, 9.599, 19.137], [9.23, 4.502, 21.207], [7.493, 7.355, 23.216], [2.236, 4.5, 21.204], [7.529, 6.949, 17.875], [0.481, 4.547, 23.161], [3.984, 4.55, 23.162], [6.789, 0.339, 15.112], [4.755, 7.839, 10.088], [7.382, 1.887, 16.97], [5.468, 8.522, 12.05], [3.966, 3.118, 19.405], [2.234, 2.913, 17.548], [4.194, 6.507, 15.763], [9.096, 8.457, 17.392], [3.361, 4.196, 15.846], [8.471, 10.786, 13.554], [0.849, 4.525, 12.341], [9.312, 6.372, 11.993], [4.216, 4.956, 11.496], [6.176, 5.663, 14.793], [2.041, 5.515, 14.372], [9.73, 3.28, 17.097], [7.442, 8.373, 19.253], [2.375, 7.729, 14.705], [1.917, 2.99, 14.392], [10.699, 7.24, 15.861], [4.017, 1.857, 13.477]]}, "run_times": ["melt and quench of 2 cells with the learned potential PET-MAD, 64 runs (164 atoms): 2,066 to 4,894 s each on 4 vCPUs (AMD EPYC, Intel Xeon).", "r²SCAN relaxation in VASP, 127 runs (164 atoms): 2,316 to 6,812 s each on 16 vCPUs (AMD EPYC, Intel Xeon).", "HSE06 single point in VASP, 4 runs (164 atoms): 1,960 to 2,099 s each on 16 vCPUs (AMD EPYC)."]}